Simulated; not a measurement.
{"formula": "Ca3As2", "space_group": "P-3m1", "property": "electronic permittivity and Born charges", "method": {"name": "HSE06 perturbation theory, with the ions held, on the structure from r²SCAN+rVV10", "program": "dft", "known_error": "In our tests of HSE06 on 19 crystals without moments, the electronic permittivity was typically 2% from the measured one, and at worst 35% too low."}, "notes": ["The indices and the reflectance, at normal incidence, hold well below the gap and above the vibrations, and the polarisability is by Clausius and Mossotti's relation. A single permittivity is a mean over directions, and the single index and the reflectance follow from the mean electronic permittivity. The principal indices are listed lowest first, and the birefringence is their spread.", "Tensors have x along a and y in the plane of a and b, and a Born tensor is that of the atom at its site's listed position, with a row for each direction of the field. An element's sites are numbered in the structure's order.", "The structure's stability wasn't tested in HSE06.", "The remaining notes are on the crystal's structure and ground state.", "The gap in r²SCAN+rVV10 is typically 20 to 30% too narrow, by our tests."], "caution": "Some of these results are doubtful; see the notes after them.", "structure": {"cell": {"a": 4.787, "c": 7.043}, "sites": [["Ca", "1a", 0, 0, 0], ["Ca", "2d", "1/3", "2/3", 0.3379], ["As", "2d", "1/3", "2/3", 0.7732]], "relaxed_in": "r²SCAN+rVV10", "starting_structure": "a calculated one from the Alexandria database"}, "values": {"electronic_permittivity": 6.8, "refractive_index": 2.61, "principal_refractive_indices": [2.574, 2.574, 2.674], "birefringence": 0.1, "reflectance_below_the_gap": 0.199, "electronic_polarisability_Å3_per_formula_unit": 22.0, "electronic_permittivity_tensor": [[6.63, 0, 0], [0, 6.63, 0], [0, 0, 7.15]], "born_charges_e": [{"site": "Ca1", "mean": 2.17, "tensor": [[2.47, 0, 0], [0, 2.47, 0], [0, 0, 1.56]]}, {"site": "Ca2", "mean": 1.9, "tensor": [[1.76, 0, 0], [0, 1.76, 0], [0, 0, 2.17]]}, {"site": "As", "mean": -2.98, "tensor": [[-3.0, 0, 0], [0, -3.0, 0], [0, 0, -2.95]]}]}, "ground_state": {"method": "r²SCAN+rVV10", "program": "dft", "energy_above_hull_meV_per_atom": 22, "magnetic_order": "none"}, "notes_on_the_results": {"notes": ["Those differ slightly, which adds to the error of any difference between the runs, and can by itself fail a check.", "The field's k-mesh was a little too coarse. So HSE06's response is corrected by two thirds of the change that r²SCAN shows from that mesh to a converged one, since HSE06's electronic permittivity changed by about that share in our tests. Uncorrected, the mean electronic permittivity is 6.64.", "Where the gap without exact exchange is narrow or closed, as it is here, HSE06's electronic permittivity can be far off.", "The remaining notes are on the crystal's structure and ground state.", "The crystal lies 22 meV per atom above another structure of this formula, one from our own calculations in space group Pnma."]}, "run_times": {"this_property": ["HSE06 single point (5 atoms, 36 k-points): 8 s on 16 vCPUs (AMD EPYC).", "HSE06 DFPT permittivity and Born charges with their ground state (5 atoms, 36 k-points): 2.5 min on 16 vCPUs (AMD EPYC).", "r²SCAN DFPT permittivity and Born charges with their ground state (5 atoms, 36 k-points): 27 s on 4 vCPUs (AMD EPYC).", "r²SCAN DFPT permittivity and Born charges with their ground state (5 atoms, 144 k-points, further k-points of its own for the field's response): 28 s on 4 vCPUs (AMD EPYC).", "Together these used 46 vCPU-minutes."]}}